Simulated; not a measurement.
{"formula": "CsSmCdSe3", "space_group": "Cmcm", "property": "relaxed structure and ground state", "method": {"name": "rVV10", "program": "VASP 6.6.1", "in_general": "The crystal is relaxed with density functional theory in VASP, a plane-wave PAW code, using rVV10, a nonlocal van der Waals functional, with spin. DFT starts from a learned potential's guess (PET-MAD or PET-OMat) where that lies near the starting structure, and from the starting structure too where the guess goes far. A few collinear magnetic orders are tried wherever a moment survives, and the relaxation keeps the starting symmetry unless such an order lowers it. All this is at 0 K, for perfectly ordered crystals, without zero-point energy, spin–orbit coupling or a Hubbard U. VASP gives the energies, forces and stresses, and our own optimiser moves the atoms and the cell, with the stress corrected for the finite cutoff.", "caveats": ["Holding 4f in the core can leave false steps in formation energy against La and Lu, which keep it in the valence. We haven't measured them in rVV10. A frozen 4f shell overstates the lanthanides' contraction. In our r²SCAN tests against measured cells, insulators' volumes were typically 2% too large with Pr or Nd and 1 to 2% too small with Dy to Tm, against 0.5% too large with Y, La or Lu.", "Our PAW files hold the 4f electrons of Sm in the core, as those of a trivalent ion, so its 4f moments and levels are left out unless a method treats that shell by name."]}, "notes": ["Sm is calculated as trivalent, with its 4f electrons held in the core, so their moment and levels are left out.", "Holding 4f in the core can leave false steps in formation energy against La and Lu, which keep it in the valence. We haven't measured them in rVV10. A frozen 4f shell overstates the lanthanides' contraction. In our r²SCAN tests against measured cells, insulators' volumes were typically 2% too large with Pr or Nd and 1 to 2% too small with Dy to Tm, against 0.5% too large with Y, La or Lu."], "structure": {"cell": {"a": 4.368, "b": 15.81, "c": 11.362}, "sites": [["Cs", "4c", 0, 0.2572, 0.25], ["Sm", "4a", 0, 0, 0], ["Cd", "4c", 0, 0.5434, 0.25], ["Se", "4c", 0, 0.9383, 0.25], ["Se", "8f", 0, 0.3747, 0.5469]], "relaxed_in": "rVV10", "starting_structure": "a measured one from the Crystallography Open Database", "before_relaxation": {"space_group": "Cmcm", "cell": {"a": 4.3, "b": 15.779, "c": 11.201}, "sites": [["Cs", "4c", 0, 0.2575, 0.25], ["Sm", "4a", 0, 0, 0], ["Cd", "4c", 0, 0.5407, 0.25], ["Se", "4c", 0, 0.9397, 0.25], ["Se", "8f", 0, 0.3783, 0.5488]]}}, "values": {"volume_Å3_per_atom": 32.7, "density_g_per_cm3": 5.35, "formation_energy_eV_per_atom": -1.363, "band_gap_eV": 1.77, "least_direct_gap_eV": 1.77, "magnetic_order_without_4f_moments": "none"}, "measured": ["Measured at 153 K: a = 4.300 Å, b = 15.779 Å and c = 11.201 Å (Mitchell et al., Inorganic Chemistry, 2003; COD 4313791). The relaxed volume is 3.2% larger. In the measured cell, the relaxed fractional coordinates put every atom within 0.07 Å of its measured place."], "notes_on_the_results": {"notes": ["Relaxed CsSmCdSe₃: space group Cmcm, 12 atoms in the primitive cell, 32.70 Å³ per atom, 5.35 g/cm³", "Neighbours: Cs has 8 Se (2 at 3.60, 4 at 3.80 and 2 at 3.85 Å). Sm has 6 Se at 3.00 Å [SmSe₆ octahedron, angles 86 to 94°]. Cd has 4 Se (2 at 2.65 and 2 at 2.74 Å) [CdSe₄ tetrahedron, angles 106 to 121°]. Se1 has 2 Cd at 2.74 Å, 2 Sm at 3.00 Å and 2 Cs at 3.60 Å. Se2 has 1 Cd at 2.65 Å, 2 Sm at 3.00 Å and 3 Cs (2 at 3.80 and 1 at 3.85 Å). The shortest Sm–Cd distance is 3.65 Å.", "Formation energy: −1.363 eV per atom, from bcc Cs (space group Im-3m), rhombohedral Sm (space group R-3m), hcp Cd (space group P6_3/mmc) and trigonal Se (space group P3_121).", "Magnetism: no moments survive from a start with parallel spins. Sm's 4f moment is left out, since its 4f electrons are held in the core.", "Band gap (rVV10): 1.77 eV, direct, at Γ."]}, "run_times": {"this_calculation": ["VASP, rVV10 single point, 2 runs (12 atoms): 2.1 min (81 k-points) and 2.5 min (20 k-points, spin-polarised, light settings) on 16 vCPUs.", "The learned potential PET-OMat, finite-difference Hessian to precondition DFT's relaxation (12 atoms): 8 s on 4 vCPUs (Intel Xeon).", "VASP, rVV10 relaxation (12 atoms, 20 k-points, 4 steps): 2.9 min on 16 vCPUs (AMD EPYC).", "VASP, rVV10 single point with band energies (12 atoms, 24 k-points, bands at 53 k-points): 2.5 min on 16 vCPUs (AMD EPYC).", "Together these used 2.7 vCPU-hours."]}}